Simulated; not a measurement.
{"formula": "C8H14N2O7", "space_group": "P-1", "property": "refractive index and optical absorption", "method": {"name": "r²SCAN+rVV10 by independent particles, moved to HSE06's gap, without excitons, local fields, phonons or spin–orbit coupling", "program": "dft", "known_error": "In our tests on three crystals of molecules or rare-gas atoms the refractive index was 6 to 9% too high, partly because their relaxed cells are denser than the measured ones."}, "notes": ["Local fields, which are strong in a molecule or a molecular ion, would lower the index most along its bonds, and can halve the birefringence, though they hardly changed a carbonate's.", "The onsets rest on HSE06's gap, which is too narrow in such crystals, and leave out excitons, which lower a real edge and so take back much of that error, or reverse it. In our two tests, that gap lay 0.3 and 0.4 eV above the measured edge of absorption.", "Coordinates of k are in the reciprocal axes of the conventional cell.", "The remaining notes are on the crystal's structure and ground state.", "In a crystal of molecules, the gap in r²SCAN+rVV10 was typically 35 to 45% narrower than by G₀W₀ in our tests."], "values": {"refractive_index_at_long_wavelengths": 1.62, "electronic_permittivity": 2.64, "refractive_index_at_589_nm": 1.64, "refractive_index_at_589_nm_by_polarisation": {"at 37° from a": 1.54, "at 29° from b": 1.69, "at 11° from c": 1.7}, "birefringence_at_long_wavelengths": 0.155, "birefringence_at_589_nm": 0.166, "abbe_number": 47, "onset_of_direct_absorption_at_1_per_μm_eV": 5.62, "onset_above_band_gap_eV": 0.02, "onset_of_direct_absorption_at_10_per_μm_eV": 5.63, "direct_absorption_at_589_nm_per_μm": 0, "efficiency_of_an_ideal_solar_cell_0.5_μm_thick_by_direct_absorption_percent": 0.0}, "structure": {"cell": {"a": 7.204, "b": 7.552, "c": 10.054, "alpha": 88.03, "beta": 71.32, "gamma": 81.2}, "sites": [["C", "2i", 0.1151, 0.1399, 0.3432], ["C", "2i", 0.1633, 0.1949, 0.8471], ["C", "2i", 0.1928, 0.3017, 0.3677], ["C", "2i", 0.2117, 0.3796, 0.8699], ["C", "2i", 0.2702, 0.5034, 0.4876], ["C", "2i", 0.2797, 0.4252, 0.2758], ["C", "2i", 0.3203, 0.8955, 0.7385], ["C", "2i", 0.3613, 0.0726, 0.7828], ["H", "2i", 0.0438, 0.8516, 0.6024], ["H", "2i", 0.0931, 0.7918, 0.1887], ["H", "2i", 0.0858, 0.1441, 0.9505], ["H", "2i", 0.14, 0.1228, 0.2314], ["H", "2i", 0.1326, 0.2921, 0.5938], ["H", "2i", 0.1728, 0.6328, 0.8239], ["H", "2i", 0.1904, 0.0198, 0.3786], ["H", "2i", 0.2882, 0.5779, 0.5711], ["H", "2i", 0.2911, 0.8023, -0.0116], ["H", "2i", 0.3081, 0.4362, 0.1641], ["H", "2i", 0.3954, 0.6584, 0.3196], ["H", "2i", 0.4392, 0.7326, 0.0696], ["H", "2i", 0.4364, 0.0463, 0.862], ["H", "2i", 0.4975, 0.105, 0.5793], ["O", "2i", 0.05, 0.1972, 0.7556], ["O", "2i", 0.1239, 0.5109, 0.8142], ["O", "2i", 0.2259, 0.805, 0.8404], ["O", "2i", 0.3136, 0.8094, 0.0795], ["O", "2i", 0.328, 0.3973, 0.9333], ["O", "2i", 0.3757, 0.853, 0.6124], ["O", "2i", 0.4814, 0.1613, 0.6691], ["N", "2i", 0.1885, 0.3549, 0.4989], ["N", "2i", 0.3257, 0.5483, 0.3532]], "relaxed_in": "r²SCAN+rVV10", "starting_structure": "a measured one from the Crystallography Open Database"}, "ground_state": {"method": "r²SCAN+rVV10", "program": "dft", "energy_above_hull_meV_per_atom": 153, "magnetic_order": "none"}, "notes_on_the_results": {"notes": ["Every transition is moved up by 0.95 eV, which makes the least direct gap 5.62 eV, as in HSE06. The band gap in HSE06 is 5.60 eV, and without phonons nothing is absorbed between the two.", "The transition across r²SCAN+rVV10's least direct gap, at the zone-boundary point k = (0.5, 0, 0), is allowed: its Kane energy 2|p|²/m is 1.12 eV, as a mean over polarisations.", "Some polarisation reaches 1 per μm at 5.62 eV, and at 5.89 eV all of them do, a spread of 0.27 eV. The first polarisation lies at 31° from c and the last at 39° from b, 83° apart.", "Up to 13 eV, the mean ε₂, smoothed by 0.1 eV, has peaks of 1.2 at 5.8 eV, 1.7 at 7.3 eV, 2.7 at 8.1 eV and 1.6 at 9.4 eV."]}, "run_times": {"this_property": ["HSE06 single point with band energies (62 atoms, 12 k-points, bands at 7 k-points): 34 s on 16 vCPUs (AMD EPYC).", "r²SCAN+rVV10 single point with independent-particle optics (62 atoms, 45 k-points, 233 bands, k·p interpolation between the k-points): 81 s on 16 vCPUs (Intel Xeon).", "r²SCAN+rVV10 single point with independent-particle optics (62 atoms, 45 k-points, 1 k-point for the optics, 95 empty bands): 46 s on 16 vCPUs (Intel Xeon).", "Together these used 43 vCPU-minutes."]}}